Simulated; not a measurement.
{"title": "The residual resistivity of Sc2Al (space group P6_3/mmc) with a long-range order of 0.76", "composition, at.%": {"Sc": 66.7, "Al": 33.3}, "the perfect crystal": "Sc2Al (space group P6_3/mmc), P6_3/mmc (194)", "series": ["The residual resistivity of Sc2Al (space group P6_3/mmc) as it loses its order", "The residual resistivity of aluminides with a long-range order of about 0.75"], "method": "The Kubo–Greenwood formula, summed by our own script on the levels and velocities of plane-wave PAW DFT in VASP 6.6.1, in r²SCAN, PBEsol and LDA, all on structures that PBEsol relaxed at 400 eV on 2×2×2 k-points. Each method has one self-consistent run on each cell, on 8 other inequivalent k-points, at 400 eV, with a Gaussian smearing of 0.1 eV and the PBE PAW datasets Al and Sc_sv. The runs have no spin, and no moments were tried. The perfect crystal was run without spin, though r²SCAN gives it moments in some of our other runs. A periodic cell conducts perfectly by itself, so each one's conductivity, as a mean over directions, was summed with an added scattering rate η of 0.1 to 0.5 eV (a Lorentzian's half width), and fitted to 1/(ρ + aη) + cη. The result is the cells' mean ρ, and the extrapolation is our own. The atoms are at rest, so it leaves out phonons, as well as grain boundaries, surfaces, spin–orbit coupling and localisation beyond the cell.", "structures found by": "Three supercells of different shapes each had 136 Sc and 68 Al sites. In each, 11 random atoms of each element swapped places. The long-range order is 1 less the shares of each element's sites that hold the other, so that 0 is random. Each cell was shaken and relaxed on the learned potential PET-MAD, and PBEsol then relaxed its atoms and its cell. The disorder is frozen in, and wasn't annealed. We didn't calculate whether the crystal would hold so much, or would hold it in this form, so a real film may instead have other defects, clusters or a second phase.", "our tests": "We compared about 680 of our results with about 3 defects for each 100 sites, in PBEsol, with the dilute limit by another method and program, which they needn't match exactly. In hosts with ample carriers, about 530 defects with no spin gave a median of 0.99 times that limit, with four fifths between 0.78 and 1.22 times, and all between 0.3 and 2.5. Another 70 weak scatterers, whose limit is under 5 µΩ·cm, gave 0.8 to 2.3 times, and 34 that were run with spin 0.2 to 1.9. In semimetals and other hosts with few carriers, 46 gave 0.1 to 3.3 times. That leaves out the cases that we call unresolved and ten whose guests lay in another place, and no larger amount was compared. The functionals share these errors, so their spread is no bound on them.", "lab check": "This method narrowly passed its lab check on crystals. r²SCAN (or PBEsol, for three with moments) was off by a factor of 1.32 on average, where our limit for passing is 1.35, against the measured residual resistivities of 21 crystals with 2 to 26% of vacancies or solutes. It gave 0.6 to 1.3 times the measured value, but 3.5 times for one nitride whose perfect crystal is unstable. It put in the right order all ten pairs that differ only in amount, and whose measured values differ by over 20%. None had interstitials or exchanged atoms, and none was of NiAl, TiN, Ru, Mo, Rh or Ir.", "doubts": ["These cells have no spin, though r²SCAN gives their host or guest moments in some of our other runs. So r²SCAN's value may not be for its own lowest state."], "results": {"r²SCAN": {"the residual resistivity, in µΩ·cm": 187, "the same from each cell alone, µΩ·cm": [196, 181, 184], "the same from η of 0.2 to 0.6 eV, µΩ·cm": 189, "the same for the perfect crystal, which should give zero, µΩ·cm": 11.1, "states at the Fermi level, per eV and atom": 0.99, "the perfect crystal's states there": 1.2, "energy over the perfect crystal, eV per atom": 0.086}, "PBEsol": {"the residual resistivity, in µΩ·cm": 182, "the same from each cell alone, µΩ·cm": [191, 176, 179], "the same from η of 0.2 to 0.6 eV, µΩ·cm": 184, "the same for the perfect crystal, which should give zero, µΩ·cm": 14.1, "states at the Fermi level, per eV and atom": 1.1, "the perfect crystal's states there": 1.3, "energy over the perfect crystal, eV per atom": 0.073}, "LDA": {"the residual resistivity, in µΩ·cm": 182, "the same from each cell alone, µΩ·cm": [191, 177, 178], "the same from η of 0.2 to 0.6 eV, µΩ·cm": 184, "the same for the perfect crystal, which should give zero, µΩ·cm": 15.3, "states at the Fermi level, per eV and atom": 1.2, "the perfect crystal's states there": 1.4, "energy over the perfect crystal, eV per atom": 0.071}}, "the methods' range, as % of their mean": 3, "the relaxed cells, in PBEsol": {"density, g/cm³": 3.12, "the perfect crystal's density, g/cm³": 3.13, "swelling over the perfect crystal with as many sites, % by volume (unsure by 0.5 points or more)": 0.2, "the largest principal strain of any cell against the perfect crystal, at equal volumes, % (unsure by up to 2 points)": 1.1, "rms move of the atoms from their sites, Å": 0.29, "shortest and typical distance from an atom of the first element to the nearest of the second, Å": {"Al–Al": [2.6, 3.2], "Al–Sc": [2.74, 2.82], "Sc–Sc": [2.8, 3.04]}}, "the first cell": {"vectors, Å": [[9.69, 0.01, -12.174], [7.309, 12.566, 6.11], [9.761, -8.395, 12.238]], "atoms, Å": [["Al", 19.41, -5.7, 1.66], ["Al", 12.06, 1.34, -7.55], ["Al", 7.33, -4.45, 6.23], ["Al", 7.36, -1.42, 8.41], ["Al", 9.71, -2.75, 10.57], ["Al", 14.59, -5.68, 7.95], ["Al", 7.41, 1.43, -1.5], ["Al", 5.08, 0.1, 0.12], ["Al", 7.47, 1.31, 1.29], ["Al", 5.15, 2.65, 1.72], ["Al", 12.15, -1.47, 1.65], ["Al", 14.62, -2.86, 4.56], ["Al", 12.18, -1.46, 7.73], ["Al", 14.74, -2.78, 10.6], ["Al", 12.22, -4.06, 12.16], ["Al", 12.25, -1.45, 13.74], ["Al", 9.76, 2.68, -1.73], ["Al", 9.67, 2.83, -4.57], ["Al", 12.14, 1.43, -1.48], ["Al", 9.71, 2.86, 1.63], ["Al", 12.2, 1.44, 4.66], ["Al", 12.13, 1.39, 10.74], ["Al", 7.23, 6.91, 1.62], ["Al", 10.04, 5.79, 4.61], ["Al", 16.95, 6.9, -4.75], ["Al", 19.4, 5.66, -1.56], ["Al", 17.11, -1.35, 1.92], ["Al", 19.45, -2.85, 4.64], ["Al", 16.99, -1.45, 7.76], ["Al", 9.73, 5.32, -1.47], ["Al", 14.54, 2.82, -4.62], ["Al", 17.01, 1.31, -1.76], ["Al", 14.66, 2.85, 7.72], ["Al", 16.98, 1.44, 10.64], ["Al", 14.74, 2.69, 13.81], ["Al", 12.22, 6.88, -4.98], ["Al", 14.3, 5.7, -1.24], ["Al", 12.18, 7.04, 3.19], ["Al", 12.23, 6.93, 0.59], ["Al", 14.37, 5.73, 4.59], ["Al", 14.62, 5.59, 10.67], ["Al", 9.85, 8.35, -0.1], ["Al", 9.82, 11.25, 1.8], ["Al", 12.2, 9.49, 4.45], ["Al", 12.16, -1.35, -7.43], ["Al", 2.24, -1.43, 1.58], ["Al", 4.84, -2.57, 4.31], ["Al", 19.4, 2.72, 1.85], ["Al", 21.8, 1.28, 4.77], ["Al", 19.28, 0.17, 9.2], ["Al", 19.43, 2.84, 7.83], ["Al", 12.23, 9.78, -1.41], ["Al", 17.0, 7.06, 1.66], ["Al", 19.4, 5.68, 4.46], ["Al", 17.06, 7.11, 8.11], ["Al", 19.41, 5.57, 10.46], ["Al", 9.84, -5.69, 7.99], ["Al", 12.24, -6.99, 10.12], ["Al", 14.37, 8.37, -3.01], ["Al", 24.22, 2.74, 7.46], ["Al", 17.2, 9.91, -1.41], ["Al", 7.23, -1.46, -4.43], ["Al", 9.77, -2.73, -1.59], ["Al", 14.62, 8.48, 6.29], ["Al", 14.59, -5.6, 1.75], ["Al", 17.02, -7.05, 4.71], ["Al", 12.16, -1.4, -4.5], ["Al", 14.63, -2.84, -1.73], ["Sc", 16.88, 12.43, -6.01], ["Sc", 9.94, 0.05, -9.11], ["Sc", 9.66, 2.76, -7.62], ["Sc", 2.53, 1.5, 0.89], ["Sc", 17.11, -4.23, -2.94], ["Sc", 16.98, -1.41, -0.91], ["Sc", 9.67, -2.87, 7.49], ["Sc", 12.39, 12.36, 0.06], ["Sc", 4.98, -0.11, -2.93], ["Sc", 4.85, 2.77, -1.23], ["Sc", 7.27, 1.36, -4.59], ["Sc", 4.43, 0.06, 2.93], ["Sc", 4.79, 2.76, 4.61], ["Sc", 7.26, 1.26, 4.3], ["Sc", 12.21, -4.07, 0.08], ["Sc", 12.24, -4.22, 3.11], ["Sc", 12.23, -1.37, 4.63], ["Sc", 14.69, -2.78, 1.41], ["Sc", 12.26, -4.02, 6.14], ["Sc", 12.19, -4.18, 9.2], ["Sc", 12.23, -1.46, 10.78], ["Sc", 14.63, -2.87, 7.64], ["Sc", 12.16, 3.99, -9.23], ["Sc", 21.86, -1.5, 4.46], ["Sc", 4.86, 5.44, 1.25], ["Sc", 14.59, 5.58, -7.56], ["Sc", 9.72, -0.04, -6.09], ["Sc", 9.65, -0.04, -2.95], ["Sc", 12.11, 1.39, -4.46], ["Sc", 9.88, 0.24, -0.01], ["Sc", 9.85, 0.18, 3.05], ["Sc", 9.75, 2.93, 4.71], ["Sc", 12.16, 1.37, 1.67], ["Sc", 9.9, 0.05, 6.14], ["Sc", 9.79, -0.05, 9.25], ["Sc", 19.36, 2.82, -1.11], ["Sc", 12.28, 1.35, 7.77], ["Sc", 9.75, 2.79, 7.82], ["Sc", 7.56, 4.07, -0.02], ["Sc", 7.41, 4.23, 2.98], ["Sc", 7.43, 6.9, 4.53], ["Sc", 9.83, 5.81, 1.5], ["Sc", 7.28, 4.22, 6.18], ["Sc", 17.11, 4.1, -3.02], ["Sc", 16.86, 7.1, -1.83], ["Sc", 9.83, 5.77, 7.63], ["Sc", 17.03, -4.4, 0.11], ["Sc", 17.01, -4.17, 3.14], ["Sc", 17.04, -1.45, 4.82], ["Sc", 19.49, -2.88, 1.44], ["Sc", 17.15, -4.2, 6.22], ["Sc", 7.29, 4.1, -2.95], ["Sc", 17.27, -1.37, 10.83], ["Sc", 9.73, 5.73, -4.42], ["Sc", 14.41, 0.07, -6.17], ["Sc", 14.56, -0.06, -3.02], ["Sc", 14.6, 2.86, -1.65], ["Sc", 7.25, 1.27, 7.48], ["Sc", 14.38, 0.11, 0.03], ["Sc", 14.63, -0.05, 3.08], ["Sc", 14.6, 2.88, 4.7], ["Sc", 16.99, 1.42, 1.19], ["Sc", 14.56, 2.87, 1.59], ["Sc", 17.03, 1.4, 4.45], ["Sc", 14.59, 0.04, 6.17], ["Sc", 14.61, -0.08, 9.25], ["Sc", 14.56, 2.79, 10.69], ["Sc", 17.04, 1.35, 7.75], ["Sc", 14.62, 0.06, 12.23], ["Sc", 14.66, -0.1, 15.24], ["Sc", 24.17, 2.68, 4.57], ["Sc", 17.26, 1.3, 13.5], ["Sc", 7.28, 9.79, 4.53], ["Sc", 12.09, 4.13, -6.08], ["Sc", 12.0, 4.09, -3.0], ["Sc", 11.83, 7.07, -2.13], ["Sc", 14.54, 5.6, -4.14], ["Sc", 12.0, 4.02, -0.04], ["Sc", 12.1, 4.15, 3.12], ["Sc", 14.49, 5.76, 1.68], ["Sc", 12.22, 3.98, 6.2], ["Sc", 12.19, 4.3, 9.22], ["Sc", 12.18, 7.1, 10.91], ["Sc", 14.59, 5.71, 7.55], ["Sc", 12.2, 7.05, 6.13], ["Sc", 12.26, 4.14, 12.29], ["Sc", 21.79, 4.16, 3.16], ["Sc", 14.56, -5.62, -1.24], ["Sc", 14.69, 5.53, 13.67], ["Sc", 21.89, 6.95, 1.77], ["Sc", 24.36, 5.51, 4.62], ["Sc", 9.69, 8.48, 3.1], ["Sc", 9.96, 11.27, 4.81], ["Sc", 12.1, 9.6, 1.48], ["Sc", 9.46, 8.49, 6.16], ["Sc", 9.85, 8.58, 9.19], ["Sc", 12.18, 9.84, 7.32], ["Sc", 19.62, -0.02, 0.11], ["Sc", 19.46, -0.05, 3.14], ["Sc", 19.47, 2.85, 4.8], ["Sc", 21.9, 1.39, 1.65], ["Sc", 19.5, -0.04, 6.19], ["Sc", 19.49, 2.7, 10.94], ["Sc", 21.81, 1.28, 7.91], ["Sc", 16.81, 4.49, 0.01], ["Sc", 17.0, 4.34, 3.12], ["Sc", 16.93, 7.02, 5.06], ["Sc", 19.4, 5.54, 1.44], ["Sc", 17.0, 4.03, 6.22], ["Sc", 17.02, 4.29, 9.23], ["Sc", 9.77, -5.54, 5.01], ["Sc", 19.4, 5.64, 7.46], ["Sc", 16.93, 4.06, 12.2], ["Sc", 17.16, 4.14, 15.29], ["Sc", 9.93, -5.57, 10.93], ["Sc", 12.22, -7.01, 7.2], ["Sc", 14.54, 8.37, -6.06], ["Sc", 14.69, 11.12, -1.83], ["Sc", 16.77, 9.68, -4.25], ["Sc", 14.72, 8.49, -0.03], ["Sc", 14.71, 8.49, 3.24], ["Sc", 7.28, -1.39, -1.0], ["Sc", 17.01, 9.84, 1.62], ["Sc", 14.51, 8.31, 9.24], ["Sc", 7.25, -1.61, 5.62], ["Sc", 9.61, -2.72, 1.26], ["Sc", 7.16, -1.28, 2.46], ["Sc", 9.59, -2.65, 4.28], ["Sc", 21.92, 4.05, 6.25], ["Sc", 21.75, 4.24, 9.27], ["Sc", 14.59, -5.67, 4.88], ["Sc", 16.98, -7.09, 1.79], ["Sc", 19.29, 8.43, 0.02], ["Sc", 19.39, 8.41, 3.1], ["Sc", 12.18, -1.39, -1.44], ["Sc", 14.67, -2.8, -4.76]]}, "run_times": ["relaxations with the learned potential PET-MAD, and not DFT, 4 runs (204 atoms): 35 to 107 s each on 4 vCPUs (AMD EPYC, Intel Xeon).", "PBEsol relaxation, in VASP, 7 runs (204 atoms): 943 to 9,498 s each on 32 vCPUs (AMD EPYC, Intel Xeon).", "r²SCAN single point with optical matrix elements, in VASP, 6 runs (204 atoms): 4,014 to 9,525 s each on 32 vCPUs (AMD EPYC, Intel Xeon).", "PBEsol single point with optical matrix elements, in VASP, 6 runs (204 atoms): 3,078 to 7,435 s each on 32 vCPUs (AMD EPYC).", "LDA single point with optical matrix elements, in VASP, 6 runs (204 atoms): 4,134 to 5,277 s each on 32 vCPUs (AMD EPYC, Intel Xeon)."]}